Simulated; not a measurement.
{"formula": "C12H36Cl2MoP4", "space_group": "I-42m", "property": "magnetic ground state among collinear orders", "method": {"name": "r²SCAN+rVV10", "program": "dft", "known_error": "On insulators without a U in our tests, it told rightly whether a magnet has a net moment or is an antiferromagnet in 124 of 135, missed measured ordered moments by 0.4 μB on average, and gave an order to 9 of 22 that really have none. Its competing phases and elements may have used any of our builds. Put on one zero, their energies agreed within 0.13 meV per atom in nine of ten, but about one magnetic run in fifty ended in another state."}, "notes": ["The moments are spins alone, and a site's is that within a sphere whose radius is about 0.4 of its atom's shortest bond.", "Without a U, the gap in r²SCAN+rVV10 of a compound with moments on an open d shell can be several times too narrow."], "caution": "Some of these results are doubtful; see the notes after them.", "values": {"magnetic_order": "ferromagnetic", "kind_of_order_is_decided_in_this_method": false, "net_moment_μB_per_formula_unit": 2.0, "magnetisation_T": 0.044, "site_moments_μB": {"Mo": 1.24, "Cl": 0.07}, "list_of_orders": [{"order": "spins opposed in all of the Mo–Mo pairs at 8.92 Å", "energy_meV_per_magnetic_atom": -0.1}, {"order": "spins opposed in half of the Mo–Mo pairs at 8.92 Å", "energy_meV_per_magnetic_atom": -0.1}, {"order": "parallel spins", "energy_meV_per_magnetic_atom": 0}, {"order": "no moments", "energy_meV_per_magnetic_atom": 962}]}, "structure": {"cell": {"a": 9.385, "c": 11.92}, "sites": [["Mo", "2a", 0, 0, 0], ["C", "8i", 0.2283, 0.2283, 0.4163], ["C", "16j", 0.1293, 0.3378, 0.1197], ["P", "8i", 0.1846, 0.1846, 0.0348], ["H", "8i", 0.1496, 0.1496, 0.4437], ["H", "16j", 0.056, 0.4047, 0.0725], ["H", "16j", 0.0738, 0.2981, 0.1938], ["H", "16j", 0.0988, 0.2786, 0.6454], ["H", "16j", 0.1758, 0.3083, 0.3646], ["Cl", "4e", 0, 0, 0.2081]], "relaxed_in": "r²SCAN+rVV10", "starting_structure": "a calculated one from the Materials Project"}, "ground_state": {"method": "r²SCAN+rVV10", "program": "dft", "energy_above_hull_meV_per_atom": 42}, "notes_on_the_results": {"notes": ["By their coarse meshes of k-points, the list's energies can be several meV off.", "The magnetic order is undecided, since the lowest states are too close to rank with confidence. One of them has opposed spins and no net moment, and the values are for another. The spins lie 8.9 Å or more apart and hardly couple, so they would be paramagnetic at all but the lowest temperatures.", "No state is clearly lower than this one, of those found from seven collinear starts. The list's distances and energies, per Mo, are from rougher runs with fewer k-points, on the structure relaxed from parallel spins. With the full k-points, and relaxed only where that promised a gain, the best other state lies 0.1 meV per Mo lower. That is so slight that parallel spins are shown by convention. The gap depends on the order: in r²SCAN+rVV10 and on the same k-points, another state, with opposed spins and no net moment, has a gap that is 0.08 eV wider. In the list, the state at +962 is a metal.", "Other spin states of Mo were relaxed from the one that is given, of a net 2 μB per Mo, with any net moment held. They kept its symmetry, so another distortion could lower them. The state without spin polarisation lies 950 meV per Mo higher, and has no gap, so it may well need such a distortion. Holding a net 4 μB per Mo in place of 2 costs 2.7 eV with no atom moved, so that wasn't relaxed."]}}